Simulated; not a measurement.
{"formula": "BiCu3O2(SeO3)2Cl", "space_group": "Pmmn", "property": "relaxed structure and ground state", "method": {"name": "r²SCAN+rVV10", "program": "dft", "spin_orbit_shift_from": {"band gap": "r²SCAN+rVV10+SOC", "formation energy": "r²SCAN+rVV10+SOC"}, "in_general": "The crystal is relaxed with density functional theory in a plane-wave PAW code, using r²SCAN+rVV10, with spin. That is r²SCAN, a meta-GGA functional, with the nonlocal rVV10 term for dispersion forces. DFT starts from a learned potential's guess (PET-MAD or PET-OMat) where that lies near the starting structure, and from the starting structure too where the guess goes far. A few collinear magnetic orders are tried wherever a moment survives, and the relaxation keeps the starting symmetry unless such an order lowers it. All this is at 0 K, for perfectly ordered crystals, without zero-point energy, spin–orbit coupling or a Hubbard U.", "caveats": ["r²SCAN binds monovalent Cu in oxides too weakly against divalent Cu and the metal, by about 0.1 eV for each Cu atom in our test against measurement. So it makes Cu₂O unstable against CuO and Cu, though the real one is stable."]}, "notes": ["r²SCAN binds monovalent Cu in oxides too weakly against divalent Cu and the metal, by about 0.1 eV for each Cu atom in our test against measurement. So it makes Cu₂O unstable against CuO and Cu, though the real one is stable."], "values": {"volume_Å3_per_atom": 14.52, "density_g_per_cm3": 5.5, "formation_energy_eV_per_atom": -0.975, "cohesive_energy_eV_per_atom": 3.94, "band_gap_eV": 1.05, "least_direct_gap_eV": 1.25, "formation_energy_with_spin_orbit_eV_per_atom": -0.941, "band_gap_with_spin_orbit_eV": 1.03, "magnetic_order": "ferromagnetic", "net_spin_moment_μB_per_formula_unit": 3.0, "largest_atomic_spin_moment_μB": 0.68}, "structure": {"origin_choice": 2, "cell": {"a": 6.296, "b": 9.625, "c": 7.19}, "sites": [["Bi", "2a", 0.25, 0.25, 0.2478], ["Cu", "2a", 0.25, 0.25, 0.7928], ["Cu", "4c", 0, 0, 0], ["Se", "4e", 0.25, 0.5565, 0.6053], ["Cl", "2b", 0.25, 0.75, 0.1437], ["O", "4e", 0.25, 0.1134, 0.9901], ["O", "4e", 0.25, 0.1184, 0.5863], ["O", "8g", 0.0391, 0.5823, 0.7521]], "relaxed_in": "r²SCAN+rVV10", "starting_structure": "a measured one from the Crystallography Open Database", "before_relaxation": {"space_group": "Pmmn", "origin_choice": 2, "cell": {"a": 6.354, "b": 9.63, "c": 7.22}, "sites": [["Bi", "2a", 0.25, 0.25, 0.2416], ["Cu", "2a", 0.25, 0.25, 0.7922], ["Cu", "4c", 0, 0, 0], ["Se", "4e", 0.25, 0.557, 0.6096], ["Cl", "2b", 0.25, 0.75, 0.1488], ["O", "4e", 0.25, 0.1113, 0.9941], ["O", "4e", 0.25, 0.1173, 0.5872], ["O", "8g", 0.0409, 0.5836, 0.7552]]}}, "measured": ["Measured at an unlisted temperature: a = 6.354 Å, b = 9.630 Å and c = 7.220 Å (Pring et al., American Mineralogist 75, 1421, 1990; COD 9001309). The relaxed volume is 1.4% smaller. In the measured cell, the relaxed fractional coordinates put every atom within 0.05 Å of its measured place."], "notes_on_the_results": {"notes": ["Relaxed BiCu₃O₂(SeO₃)₂Cl: space group Pmmn, 30 atoms in the primitive cell, 14.52 Å³ per atom, 5.50 g/cm³", "Neighbours: Bi has 8 O (2 at 2.27, 4 at 2.43 and 2 at 2.74 Å). Cu1 and Cu2 have 4 O at 1.92 to 1.97 Å and 2 Cl at 3.06 to 3.18 Å. Se has 3 O (1 at 1.69 and 2 at 1.71 Å) [SeO₃ trigonal pyramid]. Cl has 6 Cu (4 at 3.06 and 2 at 3.18 Å). O1 has 3 Cu (2 at 1.92 and 1 at 1.93 Å) and 1 Bi at 2.27 Å. O2 has 1 Se at 1.69 Å, 1 Cu at 1.95 Å (Se–O–Cu 126°) and 1 Bi at 2.74 Å. O3 has 1 Se at 1.71 Å, 1 Cu at 1.97 Å (Se–O–Cu 127°) and 1 Bi at 2.43 Å. The shortest Cu–Cu distance is 3.15 Å, Cu–Se 3.24 Å and Bi–Cu 3.27 Å.", "The strongest bonds, judged by their lengths, form layers, and the shortest contact between those is Bi–O at 2.74 Å.", "Formation energy: −0.975 eV per atom, from rhombohedral Bi (space group R-3m), fcc Cu (space group Fm-3m), trigonal Se (space group P3_121), Cl₂ molecules and O₂ molecules.", "Magnetism: undecided, since the lowest states are too close to rank with confidence. One has opposed spins and no net moment, and the results here are for another, which is ferromagnetic, with a net moment of 3.00 μB per formula unit (μ₀M = 0.160 T). The moments within atomic spheres, whose radii are about 0.4 of each atom's shortest bond and so grow with it, are Cu1 0.67, Cu2 0.68, O1 0.24, O2 0.05, O3 0.06 μB.", "No state is clearly lower than this one, of those found from 19 collinear starts. On the structure relaxed from parallel spins, rougher runs with fewer k-points give the states these energies in meV per Cu, by the share of pairs that are opposed: none of Cu2–Cu2 at 3.15 Å, none of Cu1–Cu2 at 3.24 Å, all at 6.38 Å and none of Cu1–Cu1 at 6.48 Å, −0.1; parallel, 0; none of Cu2–Cu2 at 3.15 Å, half of Cu1–Cu2 at 3.24 Å, half at 6.38 Å and none of Cu1–Cu1 at 6.48 Å, +2.9; all of Cu2–Cu2 at 3.15 Å, half of Cu1–Cu2 at 3.24 Å, half at 6.38 Å and none of Cu1–Cu1 at 6.48 Å, +12.0. With the full k-points, and relaxed only where that promised a gain, the best other state lies 0.1 meV per Cu lower. That is within these runs' error, and here parallel spins are shown. The gap depends on the order: in r²SCAN+rVV10 and on the same k-points, the other state, with opposed spins and no net moment, has a gap that is 0.07 eV wider. The list leaves out further states, from +3.0 up.", "Band gap (r²SCAN+rVV10): 1.05 eV, from the top of the valence bands at Γ in the majority spin to the bottom of the conduction bands at the zone-boundary point k = (0, 0, 0.5) in the other. The least direct gap within one spin is 1.25 eV, at Γ. Here k is in the reciprocal axes of the conventional cell.", "Band gap in r²SCAN+rVV10, with spin–orbit coupling: 1.03 eV, against 1.05 eV without it.", "Spin moments in μB with the coupling (and without it, on the same k-mesh), started from the ground state's own along c: Cu 0.67 (0.67), O 0.06 to 0.24 (0.05 to 0.24), net 2.99 (3.00) per formula unit. Orbital moments aren't counted.", "In r²SCAN+rVV10 the coupling raises the formation energy by 0.034 eV per atom, to −0.941."]}, "run_times": {"this_calculation": ["The learned potential PET-MAD, first guess at the structure, which DFT may not use (30 atoms): 13 s on 4 vCPUs (AMD EPYC).", "r²SCAN+rVV10 single point, 16 runs (spin-polarised): from 5 s to 25 s (both of those: 30 atoms, 18 k-points, light settings) on 16 vCPUs, summing to 3.6 min.", "r²SCAN+rVV10 single point, 6 runs (30 atoms): from 15 s (18 k-points, light settings) to 36 s (18 k-points, spin-polarised, light settings) on 4 vCPUs, summing to 2.4 min.", "r²SCAN+rVV10 relaxation, 5 runs (spin-polarised): from 19 s (30 atoms, 90 k-points, 2 steps) to 65 s (30 atoms, 96 k-points, 5 steps) on 16 vCPUs, summing to 3.1 min.", "r²SCAN+rVV10 single point with band energies, 2 runs (30 atoms, 96 k-points, spin-polarised): 38 s (bands at 57 k-points) and 39 s (bands at 8 k-points) on 16 vCPUs.", "r²SCAN+rVV10+SOC single point with band energies (30 atoms, 18 k-points, bands at 14 k-points): 4.5 min on 16 vCPUs (AMD EPYC).", "Together these used 3.5 vCPU-hours."]}}